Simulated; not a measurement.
{"formula": "K2ReI2Br4", "space_group": "C2/m", "property": "relaxed structure and formation energy", "method": {"name": "r²SCAN+rVV10", "program": "our DFT code"}, "notes": ["The values with spin–orbit coupling rest on a further run, with no atom moved and the spins started along c. All the others leave it out. In our tests on six compounds, our DFT code and VASP differed by 0.01 eV per atom on average in the coupling's effect on the formation energy.", "The hull is built from a list of measured and predicted phases of these elements, in the same method. Most of those were relaxed by a learned potential and then loosely by DFT, which in a few left the potential's cell as it was.", "In our tests the cohesive energies of 22 transition metals missed by 0.4 eV per atom on average, and a compound carries its elements' errors in proportion.", "The formation energy is relative to bcc K, hcp Re, solid I₂ and solid Br₂.", "Our list of phases has no other structure of this formula, so none was compared.", "Its gap is called direct or indirect in the zone of the magnetic cell, which is twice as large as the crystal's primitive cell and folds its bands.", "Without a U, the gap in r²SCAN+rVV10 of a compound with moments on an open d shell can be several times too narrow.", "With spin–orbit coupling a gap in r²SCAN+rVV10 is usually too narrow, so it needn't be nearer the real one than the gap without.", "The magnetic orders were compared without spin–orbit coupling, which is strong on Re, and can change which is lowest.", "r²SCAN+rVV10 can choose the wrong magnetic order, or give one to a crystal that really has none."], "values": {"formation_energy_eV_per_atom": -1.042, "energy_above_hull_meV_per_atom": 8, "cohesive_energy_eV_per_atom": 3.12, "band_gap_eV": 1.74, "gap_is_direct": false, "least_direct_gap_eV": 1.78, "density_g_per_cm3": 4.63, "volume_Å3_per_atom": 33.35, "magnetic_order": "antiferromagnetic", "kind_of_order_is_decided_in_this_method": true, "net_moment_μB_per_formula_unit": 0.0, "formation_energy_with_spin_orbit_eV_per_atom": -1.029, "band_gap_with_spin_orbit_eV": 1.52, "dimensions_of_bonding": 3, "is_polar": false, "nearest_neighbours_Å": {"Re–Br": 2.52, "Re–I": 2.73, "K–Br": 3.4}, "neighbours": {"K": "8 Br (4 at 3.40, 2 at 4.11 and 2 at 4.21 Å) and 4 I (1 at 3.53, 2 at 3.77 and 1 at 4.01 Å) [distorted KBr₈I₄ cuboctahedron]", "Re": "4 Br at 2.52 Å and 2 I at 2.73 Å [ReBr₄I₂ octahedron]", "I": "1 Re at 2.73 Å and 4 K (1 at 3.53, 2 at 3.77 and 1 at 4.01 Å)", "Br": "1 Re at 2.52 Å and 4 K (2 at 3.40, 1 at 4.11 and 1 at 4.21 Å)"}, "lowest_mixture_of_other_formulas": [{"formula": "K2ReBr6", "space_group": "C2/m", "share_of_atoms": 0.667, "formation_energy_eV_per_atom": -1.178, "structure_is_from": "OQMD"}, {"formula": "K2ReI6", "space_group": "P2_1/c", "share_of_atoms": 0.333, "formation_energy_eV_per_atom": -0.796, "structure_is_from": "the Materials Project"}], "energy_above_that_mixture_meV_per_atom": 8}, "structure": {"cell": {"a": 13.063, "b": 7.392, "c": 7.538, "beta": 124.43}, "sites": [["K", "4i", 0.2499, 0, 0.7846], ["Re", "2a", 0, 0, 0], ["I", "4i", 0.2488, 0, 0.3155], ["Br", "8j", 0.0326, 0.2401, 0.7991]], "relaxed_in": "r²SCAN+rVV10", "before_relaxation": {"source": "a calculated one, made by putting other elements into a structure from the Materials Project or the Crystallography Open Database and relaxing it with the learned potential PET-OMat", "space_group": "C2/m", "cell": {"a": 13.393, "b": 7.731, "c": 7.826, "beta": 124.5}, "sites": [["K", "4i", 0.2498, 0, 0.7865], ["Re", "2a", 0, 0, 0], ["I", "4i", 0.2421, 0, 0.3183], ["Br", "8j", 0.0387, 0.232, 0.8142]]}}, "notes_on_the_results": {"notes": ["DFT reaches this structure both by itself and after a learned potential has taken the relaxation's first steps. No distortion of lower symmetry was looked for, except any that an order of spins or orbitals brings, so the crystal may be unstable against one."], "on_the_method": {"known_error": "On compounds with a large volume per atom in our tests, it missed measured formation enthalpies by 0.06 eV per atom and volumes by 1.7% on average. Its competing phases and elements may have used any of our builds. Put on one zero, their energies agreed within 0.13 meV per atom in nine of ten, but about one magnetic run in fifty ended in another state."}}, "run_times": {"relaxation_and_ground_state": ["The learned potential PET-MAD, first guess at the structure, which DFT may not use (9 atoms): 13 s on 4 vCPUs (Intel Xeon).", "Our DFT code, r²SCAN+rVV10 single point, 8 runs (9 atoms): from 6 s (3×3×3 k-mesh, light settings) to 14 s (3×3×3 k-mesh, spin-polarised) on 4 vCPUs (Intel Xeon), summing to 81 s.", "Our DFT code, r²SCAN+rVV10 single point, 8 runs (spin-polarised): from 4 s (18 atoms, 15 k-points, light settings) to 18 s (18 atoms, 64 k-points) on 16 vCPUs, summing to 80 s.", "Our DFT code, r²SCAN+rVV10 relaxation, 2 runs (9 atoms, 3×3×3 k-mesh, spin-polarised): 6 s (7 steps) and 10 s (5 steps) on 16 vCPUs.", "Our DFT code, r²SCAN+rVV10 single point with band energies, 4 runs (18 atoms, spin-polarised): from 9 s (12 k-points, bands at 8 k-points) to 44 s (64 k-points, bands at 35 k-points) on 16 vCPUs, summing to 85 s.", "Our DFT code, r²SCAN+rVV10+SOC single point with band energies, 2 runs (18 atoms, 12 k-points): 13 s (bands at 8 k-points) and 33 s (with a search for the band edges over many further k-points) on 16 vCPUs.", "Together these used 67 vCPU-minutes."]}}